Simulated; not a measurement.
{"formula": "Y12Cu6Sn", "space_group": "Im-3", "property": "optical response and colour of a metal", "method": {"name": "r²SCAN", "program": "dft", "known_error": "In our tests on 21 metals, its reflectance near 633 nm missed the measured one by 4 percentage points in the median, but by 19 to 28 in copper, TiN and AuAl₂, and in an earlier test by 38 in VN."}, "notes": ["The spectrum is that of independent particles, without local fields or spin–orbit coupling. The free electrons' damping isn't calculated, but taken as 0.1 eV. The transitions between bands are smeared by 0.1 eV, and their lifetimes, which would smooth peaks and dips, are left out.", "A reflectance is a flat surface's at normal incidence, and the colour is that of its mirror reflection in daylight. They and ε are means over polarisations. The film is free-standing and has that mean ε, and the sunlight is AM1.5G. The sphere is far smaller than the wavelength, and a value for a range is a mean over photon energy. The dip is the lowest clear local minimum from 390 to 750 nm, and its place is only rough.", "r²SCAN puts the filled d bands of Cu too high, so any transitions from them begin too low, in a true metal by some tenths of an eV.", "The lowest plasmon is taken as the first energy at which ε₁ rises through zero with an ε₂ under 2, or under 5 if that zero is sharp. The strongest peak of energy loss can lie far higher. Over 8 eV ε₁ often grazes zero, so the plasmon can be many eV wide, and another zero could have counted. Its energy hasn't been tested against measurement."], "structure": {"cell": {"a": 9.891}, "sites": [["Y", "24g", 0, 0.1882, 0.3015], ["Cu", "12e", 0.1221, 0, 0.5], ["Sn", "2a", 0, 0, 0]], "relaxed_in": "r²SCAN", "starting_structure": "a calculated one from the Alexandria database"}, "values": {"unscreened_plasma_energy_of_free_electrons_eV": 1.64, "lowest_plasmon_eV": 12.44, "interband_onset_eV": null, "reflectance_percent": {"450 nm": 50, "550 nm": 55, "633 nm": 50, "650 nm": 50}, "permittivity_at_633_nm": {"ε1": 0.84, "ε2": 17}, "dip_in_reflectance": {"wavelength_nm": 650, "reflectance_percent": 50}, "interband_ε2": {"0.5 eV": 57, "0.75 eV": 45, "1 eV": 36, "1.25 eV": 27, "1.5 eV": 23, "2 eV": 18, "3 eV": 8.6, "5 eV": 5.6}, "colour_CIELAB": {"L*": 78, "a*": -1, "b*": 3, "C*": 4}, "sunlight_absorbed_by_an_opaque_piece_percent": 45, "daylight_through_a_10_nm_film_percent": 28, "absorption_of_a_small_sphere_in_water_um2_per_um3": {"400 to 700 nm": 22, "700 to 1350 nm": 5.9}, "mean_interband_ε2_from_800_to_2500_nm": 36}, "ground_state": {"method": "r²SCAN", "program": "dft", "energy_above_hull_meV_per_atom": 13, "magnetic_order": "none"}, "notes_on_the_results": {"notes": ["The mean ε₁ first rises through zero at 0.25 eV, but with an ε₂ of 84 that is too damped to count as a plasmon. The lowest zero that is sharp, or has little loss, is the plasmon at 12.44 eV.", "Up to 8 eV, the mean ε₂ of the transitions between bands has local peaks of 9.2 at 3.8 eV and 4.8 at 7.2 eV. It is already over 1 at 0.3 eV, the lowest energy that is looked at, so no onset is given. A clear window, in which it stays under 1 just above the plasmon, is looked for only where the plasmon lies under 5 eV.", "Between 0.5 and 5 eV, a small sphere of it in water absorbs with its most prominent peak at 3.20 eV, where its cross-section for each volume is 46 μm² per μm³ and ε is −1.5 + 6.9i. By 5 eV that cross-section has risen further, to 86. The sphere's plasmon needs ε₁ near −3.5 and a small ε₂."]}, "run_times": {"this_property": ["r²SCAN single point with independent-particle optics (19 atoms, 5×5×5 k-mesh, 325 bands, k·p interpolation between the k-points): 2.7 min on 4 vCPUs (Intel Xeon)."]}}